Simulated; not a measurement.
{"formula": "Ac3Al2CrO9", "space_group": "P-3m1", "property": "altermagnetism and spin splitting", "method": {"name": "r²SCAN+U (U = 1 eV on Cr)", "program": "dft", "known_error": "Its classing of a given order agreed with a second analysis for all 137 antiferromagnets in our tests, so it is as sure as the calculated order and structure."}, "notes": ["These values belong to the calculated collinear order, which may well not be the real one, and another order would have others.", "The values leave out spin–orbit coupling.", "The remaining notes are on the crystal's structure and ground state.", "In our tests on oxides, the gap in r²SCAN with a U missed measured ones by 0.5 eV on average, and was about as often too wide as too narrow.", "r²SCAN+U can choose the wrong magnetic order, or give one to a crystal that really has none."], "values": {"is_altermagnet": false, "largest_spin_moment_within_a_sphere_μB": 2.39}, "structure": {"cell": {"a": 5.498, "c": 6.737}, "sites": [["Al", "2d", "1/3", "2/3", 0.3375], ["Cr", "1a", 0, 0, 0], ["Ac", "1b", 0, 0, 0.5], ["Ac", "2d", "1/3", "2/3", 0.8344], ["O", "3f", 0.5, 0, 0.5], ["O", "6i", 0.17, 0.83, 0.1712]], "relaxed_in": "r²SCAN+U (U = 1 eV on Cr)", "starting_structure": "a calculated one from the Alexandria database"}, "ground_state": {"method": "r²SCAN+U", "program": "dft", "energy_above_hull_meV_per_atom": 0, "magnetic_order": "antiferromagnetic"}, "notes_on_the_results": {"notes": ["In the calculated order, spins are opposed in 2/3 of the Cr–Cr pairs at 5.50 Å and in none at 6.74 Å. The real crystal's pattern can be another.", "It isn't an altermagnet, since a translation takes one spin's atoms to the other's, which makes the two spins' bands the same at every k-point. None of the orders that were searched is one."]}}